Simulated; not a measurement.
{"formula": "Ti6CuGa5", "space_group": "Cmmm", "property": "Bader charges", "method": {"name": "r²SCAN, with Bader's analysis of the density", "program": "our DFT code", "known_error": "In our tests on over 100 crystals, our DFT code's and VASP's mean charges of an element differed by 0.01 e in the median, and by about 0.3 e at most, in perchlorates, where our DFT code's match a calculation with all the electrons."}, "notes": ["A Bader charge is not an oxidation state: in a salt it's usually smaller, and in an alloy it also counts how the atoms share the space.", "Our own script averages the atoms' charges, and gives any maximum of the density on a bond between two like atoms of a non-metal or metalloid to those atoms.", "Electrons between the atoms, as in an electride, count as an atom's unless the density has a maximum there."], "caution": "The crystal's structure or ground state is in some doubt; see the notes after the results.", "values": {"mean_charges_e": {"Ti": 0.99, "Cu": -0.97, "Ga": -1.0}, "mean_basin_volumes_Å3": {"Ti": 11.8, "Cu": 16.8, "Ga": 19.1}}, "structure": {"cell": {"a": 3.952, "b": 11.834, "c": 7.828}, "sites": [["Ti", "4k", 0, 0, 0.2509], ["Ti", "8n", 0, 0.3325, 0.2449], ["Cu", "2b", 0.5, 0, 0], ["Ga", "2c", 0.5, 0, 0.5], ["Ga", "4i", 0, 0.1582, 0], ["Ga", "4j", 0, 0.1673, 0.5]], "relaxed_in": "r²SCAN", "starting_structure": "a calculated one from the Alexandria database"}, "ground_state": {"method": "r²SCAN", "program": "our DFT code", "energy_above_hull_meV_per_atom": 19, "magnetic_order": "ferrimagnetic"}, "notes_on_the_results": {"notes": ["The remaining notes are on the crystal's structure and ground state.", "DFT often gives a metal weak moments that the real one lacks, so this one's may not be real."]}, "run_times": {"this_property": ["Our DFT code, r²SCAN single point with Bader charges (12 atoms, 540 k-points, spin-polarised): 43 s on 16 vCPUs (AMD EPYC)."]}}